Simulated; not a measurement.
{"formula": "Ba6Ti2Nb10Si8O51", "space_group": "P1", "property": "orbital make-up of the electronic states", "method": {"name": "r²SCAN, with Löwdin's projections of the states", "program": "our DFT code", "known_error": "In our tests on 61 crystals, our DFT code and VASP agreed within 0.05 eV on a centre and 1 point on a share nine times in ten, but another choice of orbitals often changes a share by 10 to 60% of itself, and typically moves a centre by 0.1 eV, or by 0.3 for an early metal's d and 0.7 for a metal's p."}, "notes": ["Our DFT code projects the states on free atoms' orbitals, made orthogonal by Löwdin's method, and our own script averages over energy, so counts and shares are approximate.", "A shell's centre is the mean energy of the middle 80% of its filled states, over all its element's atoms, and its marks are the means around their 10% and 90% points. Its count includes its share of the bonds, so a formally empty shell has one too.", "What a shell has below the lowest energy that is counted, as in the 2s bands of N, O and F, is left out, so its count can be short.", "Energies are from the valence-band top, and states are counted down to −12 eV, or −17 for Ba 5p. A shell may have gaps between its marks, so its centre is a mean and needn't be a level. Weight in a distant band can pull a mark far out, and the centre too.", "The shares of the highest filled and the lowest empty state are means over any states that are degenerate with them. Those within 0.3 eV can differ, since a flatter band nearby can outweigh that state.", "The rest of the states lies in shells that aren't named, such as most elements' outer s, or in no orbital, as between the atoms. Most metals' empty p shells aren't projected on, so their neighbours' counts and shares take in part of that weight.", "The empty d shell of Ba is projected on for the shares, and not for the counts.", "The d shell of Ba is wide enough to take in part of the neighbours' states, so its weight in the filled states can be too high.", "These states are calculated without spin–orbit coupling, which would split Ba 5p.", "The remaining notes are on the crystal's structure and ground state.", "In a wide-gap oxide of Ti, V, Nb, Ta, Mo or W, the gap in r²SCAN is typically 0 to 15% below the measured edge of absorption, by our tests."], "structure": {"cell": {"a": 8.98, "b": 11.924, "c": 11.933, "alpha": 82.59, "beta": 67.96, "gamma": 67.97}, "sites": [["Ba", "1a", 0, 0, 0], ["Ba", "1a", 0.0003, 0.5022, 0.5029], ["Ba", "1a", 0.4038, 0.1971, 0.1958], ["Ba", "1a", 0.4102, 0.6965, 0.6962], ["Ba", "1a", 0.5889, 0.4032, 0.4017], ["Ba", "1a", 0.5956, 0.8981, 0.8978], ["Ti", "1a", 0.0006, 0.6762, 0.964], ["Ti", "1a", 0.0006, 0.9699, 0.6737], ["Nb", "1a", -0.0006, 0.4421, 0.1917], ["Nb", "1a", 0.2345, 0.7048, 0.4655], ["Nb", "1a", 0.238, 0.4475, 0.7188], ["Nb", "1a", 0.238, 0.1998, 0.9581], ["Nb", "1a", 0.2416, 0.9404, 0.213], ["Nb", "1a", 0.7577, 0.061, 0.3337], ["Nb", "1a", 0.7609, 0.3187, 0.0774], ["Nb", "1a", 0.7627, 0.5662, 0.8374], ["Nb", "1a", 0.7664, 0.8219, 0.5822], ["Nb", "1a", 0.9994, 0.195, 0.4363], ["Si", "1a", 0.3254, 0.012, 0.7151], ["Si", "1a", 0.3253, 0.7188, 0.0083], ["Si", "1a", 0.3301, 0.2181, 0.5129], ["Si", "1a", 0.3292, 0.5171, 0.2152], ["Si", "1a", 0.6703, 0.3839, 0.6781], ["Si", "1a", 0.6707, 0.682, 0.3806], ["Si", "1a", 0.6751, 0.8803, 0.1704], ["Si", "1a", 0.6753, 0.1741, 0.8766], ["O", "1a", -0.0001, 0.5851, 0.0894], ["O", "1a", 0.0004, 0.7436, 0.4754], ["O", "1a", -0.0001, 0.2436, 0.9759], ["O", "1a", 0.0023, 0.3112, 0.3078], ["O", "1a", 0.169, 0.8291, 0.5785], ["O", "1a", 0.1698, 0.5793, 0.8255], ["O", "1a", 0.1748, 0.9562, 0.7428], ["O", "1a", 0.1755, 0.7461, 0.9519], ["O", "1a", 0.1813, 0.0683, 0.3265], ["O", "1a", 0.1817, 0.3315, 0.0663], ["O", "1a", 0.1783, 0.462, 0.245], ["O", "1a", 0.1809, 0.2476, 0.4564], ["O", "1a", 0.2323, 0.0863, 0.0806], ["O", "1a", 0.234, 0.582, 0.5783], ["O", "1a", 0.2752, 0.3159, 0.8151], ["O", "1a", 0.2746, 0.8138, 0.3131], ["O", "1a", 0.2977, 0.8472, 0.0619], ["O", "1a", 0.298, 0.0656, 0.8426], ["O", "1a", 0.3075, 0.344, 0.5662], ["O", "1a", 0.3087, 0.5682, 0.3408], ["O", "1a", 0.3215, 0.617, 0.1107], ["O", "1a", 0.3229, 0.1133, 0.612], ["O", "1a", 0.4883, 0.4393, 0.6561], ["O", "1a", 0.489, 0.6603, 0.4347], ["O", "1a", 0.4927, 0.9326, 0.1487], ["O", "1a", 0.4948, 0.1507, 0.929], ["O", "1a", 0.5081, 0.9008, 0.68], ["O", "1a", 0.5092, 0.683, 0.8973], ["O", "1a", 0.5078, 0.4013, 0.1756], ["O", "1a", 0.5104, 0.1794, 0.3974], ["O", "1a", 0.6783, 0.2746, 0.7728], ["O", "1a", 0.6794, 0.7769, 0.2712], ["O", "1a", 0.698, 0.4971, 0.7182], ["O", "1a", 0.6973, 0.721, 0.4941], ["O", "1a", 0.6982, 0.996, 0.2117], ["O", "1a", 0.6979, 0.2153, 0.9919], ["O", "1a", 0.7244, 0.9512, 0.4508], ["O", "1a", 0.7255, 0.4532, 0.952], ["O", "1a", 0.7678, 0.7001, 0.6962], ["O", "1a", 0.7668, 0.2009, 0.1954], ["O", "1a", 0.8173, 0.3379, 0.5461], ["O", "1a", 0.8179, 0.55, 0.3346], ["O", "1a", 0.8206, 0.1585, 0.4158], ["O", "1a", 0.8198, 0.4208, 0.1569], ["O", "1a", 0.8264, 0.8338, 0.0393], ["O", "1a", 0.8282, 0.0435, 0.83], ["O", "1a", 0.8289, 0.6643, 0.9114], ["O", "1a", 0.8293, 0.9156, 0.6624], ["O", "1a", 1.0008, 0.0939, 0.5804], ["O", "1a", 1.0004, 0.4792, 0.7406], ["O", "1a", 0.9998, 0.9796, 0.2407]], "relaxed_in": "r²SCAN", "starting_structure": "a calculated one from the Materials Project"}, "values": {"filled_shells": {"Ba 5p": {"electrons_per_atom": 5.9, "centre_eV": -10.26, "lower_mark_eV": -10.4, "upper_mark_eV": -9.3}, "Ti 3d": {"electrons_per_atom": 2.0, "centre_eV": -2.95, "lower_mark_eV": -4.6, "upper_mark_eV": -1.4}, "Nb 4d": {"electrons_per_atom": 2.5, "centre_eV": -3.5, "lower_mark_eV": -5.3, "upper_mark_eV": -1.6}, "Si 3p": {"electrons_per_atom": 0.9, "centre_eV": -4.2, "lower_mark_eV": -6.5, "upper_mark_eV": -1.9}, "O 2p": {"electrons_per_atom": 5.0, "centre_eV": -2.28, "lower_mark_eV": -5.1, "upper_mark_eV": -0.5}}, "shares_within_0.3_eV_of_the_valence_band_top_percent": {"O 2p": 97, "Nb 4d": 1, "the rest": 1}, "shares_within_0.3_eV_of_the_conduction_band_bottom_percent": {"Nb 4d": 72, "Ti 3d": 13, "O 2p": 12, "Si 3p": 1, "the rest": 3}, "shares_of_the_highest_filled_state_percent": {"O 2p": 98, "Nb 4d": 1, "the rest": 1}, "shares_of_the_lowest_empty_state_percent": {"Nb 4d": 74, "Ti 3d": 13, "O 2p": 11, "the rest": 2}}, "ground_state": {"method": "r²SCAN", "program": "our DFT code", "energy_above_hull_meV_per_atom": 4, "magnetic_order": "none"}, "notes_on_the_results": {"notes": ["The highest energy at which Ba 5p holds most of the states is −10.12 eV, and the next band begins 2.15 eV above that."]}, "run_times": {"this_property": ["Our DFT code, r²SCAN single point with density of states, 2 runs (77 atoms, 36 k-points, 175-point k-mesh for the density of states): 22 to 31 min each on 16 vCPUs (Intel Xeon).", "Of these, the runs added for the analysis of the shells (methods run: r²SCAN) used 5.8 vCPU-hours.", "Of these, the runs added for the analysis of the band edges (methods run: r²SCAN) used 8.4 vCPU-hours.", "A calculation may also rest on runs that weren't added for it."]}}